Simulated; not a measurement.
{"conductor": "HfN (rock salt)", "space_group": "Fm-3m (225)", "shape": "a free-standing (110) film", "atoms_in_the_bare_cut's_repeat": "Hf7N7", "nominal_thickness_nm_at_r²SCAN's_lattice": 1.12, "series": ["The (110) films of HfN (rock salt)", "Conductors' bare films of about 1.15 nm in thickness"], "about": "The ballistic conductance counts the channels that are open along the current, with the atoms at rest. It's the most that this perfect periodic structure could pass, with ideal contacts, and isn't a resistivity: a real line conducts far less once it's longer than a mean free path, and roughness can scatter its surface's states most.", "method": "Plane-wave PAW DFT in VASP, in r²SCAN, PBEsol and RPBE, at 450 eV, with the datasets N and Hf_pv, about 15 Å of vacuum and no dipole correction. The structure is r²SCAN's, and in PBEsol and RPBE it's scaled evenly to that method's own bulk volume, without being relaxed again. The self-consistent run, which gives the work function, has a Gaussian smearing of 0.06 eV, and k-points that span 60 Å or more. In its fixed potential we took the bands and their slopes at 150 k-points in r²SCAN. Our own script then continued each level linearly across its cell of that mesh, found the chemical potential at 300 K, and averaged the number of open channels over the electrons' energies. The bulk's values are calculated likewise, along the same direction. The nominal thickness is that of a layer that holds the conductor's atoms at the bulk's mean volume for an atom. The excess energy is at 0 K, over as much of the bulk crystal as its atoms make. 1 fΩ m² is 10⁻¹⁵ Ω m², and one quantum is 77.5 µS.", "structure_found_by": "It's a flat cut through the crystal. It keeps r²SCAN's bulk lattice along its plane, in the shortest repeat. PBEsol relaxed all its atoms, both as cut and from a shaken start with no symmetry. The shaken one ended no lower, to within 6 meV, so r²SCAN then relaxed the other. Longer repeats and other packings weren't searched, so it needn't be the lowest form, and a real film might reconstruct or break up. r²SCAN's relaxation has 0.1 eV of smearing, and k-points that span 40 Å or more. With those it also tried a start with parallel moments and one with mixed signs. The cell is 0.213 eV lower with moments, so it was relaxed again with them, and the other methods start from those. Each method's final run also started from larger moments, whose state is taken, with no further relaxation, if it's over 3 meV lower. Another magnetic order may be lower still.", "tests": "Our sums gave free electrons' exact conductance within 1% in one, two and three dimensions, but they can miscount at a node or a small gap, usually upwards, unless the mesh there is very fine. Several metals' bulk conductances are within about 1% of those that a second code, our DFT code, gave by another method, and CoSi's and CuAl2's within 3%. A finer mesh moved most tested bulks' by at most about 1%. In seven films, of Cu, Ru, Mo, NiAl, MoP, CoSi and NbAs, a cutoff of 600 eV, 5 Å more vacuum, denser k-points or a finer mesh for the bands moved r²SCAN's conductance by at most 1.1%, its excess energy by 0.4% and its work function by 0.03 eV (0.7%). ", "lab_check": "The conductance hasn't been checked against measurements. The work functions missed our check, on 24 clean faces of ten elements, in films of 1.5 nm or more, against Derry, Kern and Worth's recommended values (as arXiv:1902.07811 quotes them). On average r²SCAN's were 0.28 eV (5.9%) off, PBEsol's 0.20 eV (4.2%) and RPBE's 0.41 eV (8.7%), mostly too low, where our mark was 5%. Their changes between faces were 38 to 43% off, against a mark of 35%, though about 89% had the right sign.", "doubts": ["Some of these results are doubtful; see the notes after them."], "results": {"r²SCAN": {"ballistic_conductance_along": {"[1-10]": {"in_quanta_of_2e2_over_h_per_nm_of_width": 11.1, "per_area_of_the_cross_section_per_fOhm_m2": 0.774, "the_bulk's_per_fOhm_m2": 1.15, "over_the_bulk's": 0.67, "quanta_with_the_chemical_potential_shifted_by_eV": {"-0.2": 11.5, "-0.1": 11.8, "+0.1": 11.1, "+0.2": 11.1}, "percent_in_the_up_spin": 56, "conductivity_over_the_bulk's_if_all_states_had_one_lifetime": 0.416}, "[001]": {"in_quanta_of_2e2_over_h_per_nm_of_width": 11.6, "per_area_of_the_cross_section_per_fOhm_m2": 0.807, "the_bulk's_per_fOhm_m2": 1.07, "over_the_bulk's": 0.753, "quanta_with_the_chemical_potential_shifted_by_eV": {"-0.2": 9.57, "-0.1": 10.8, "+0.1": 12.3, "+0.2": 12.8}, "percent_in_the_up_spin": 51, "conductivity_over_the_bulk's_if_all_states_had_one_lifetime": 0.579}}, "density_of_states_at_the_chemical_potential_per_eV_and_atom_of_the_conductor": 0.318, "the_bulk's_density_of_states": 0.293, "work_function_eV": 3.87, "excess_energy_eV_per_atom": 0.354, "excess_energy_per_nominal_surface_J_m2": 2.76, "moments_in_the_atoms'_spheres_muB": {"least": -0.01, "most": 0.36, "sum": 0.75}}, "PBEsol": {"lengths_scaled_by": 0.9955, "ballistic_conductance_along": {"[1-10]": {"in_quanta_of_2e2_over_h_per_nm_of_width": 12.3, "per_area_of_the_cross_section_per_fOhm_m2": 0.855, "the_bulk's_per_fOhm_m2": 1.17, "over_the_bulk's": 0.731, "quanta_with_the_chemical_potential_shifted_by_eV": {"-0.2": 11.9, "-0.1": 12.2, "+0.1": 12.3, "+0.2": 12.5}, "percent_in_the_up_spin": 57, "conductivity_over_the_bulk's_if_all_states_had_one_lifetime": 0.432}, "[001]": {"in_quanta_of_2e2_over_h_per_nm_of_width": 11.8, "per_area_of_the_cross_section_per_fOhm_m2": 0.822, "the_bulk's_per_fOhm_m2": 1.08, "over_the_bulk's": 0.762, "quanta_with_the_chemical_potential_shifted_by_eV": {"-0.2": 10.6, "-0.1": 11.3, "+0.1": 11.9, "+0.2": 12.2}, "percent_in_the_up_spin": 52, "conductivity_over_the_bulk's_if_all_states_had_one_lifetime": 0.522}}, "density_of_states_at_the_chemical_potential_per_eV_and_atom_of_the_conductor": 0.364, "the_bulk's_density_of_states": 0.297, "work_function_eV": 3.79, "excess_energy_eV_per_atom": 0.386, "excess_energy_per_nominal_surface_J_m2": 3.04, "moments_in_the_atoms'_spheres_muB": {"least": 0.0, "most": 0.23, "sum": 0.51}}, "RPBE": {"lengths_scaled_by": 1.0108, "ballistic_conductance_along": {"[1-10]": {"in_quanta_of_2e2_over_h_per_nm_of_width": 11.7, "per_area_of_the_cross_section_per_fOhm_m2": 0.802, "the_bulk's_per_fOhm_m2": 1.13, "over_the_bulk's": 0.709, "quanta_with_the_chemical_potential_shifted_by_eV": {"-0.2": 11.6, "-0.1": 11.8, "+0.1": 11.8, "+0.2": 11.4}, "percent_in_the_up_spin": 58, "conductivity_over_the_bulk's_if_all_states_had_one_lifetime": 0.44}, "[001]": {"in_quanta_of_2e2_over_h_per_nm_of_width": 11.3, "per_area_of_the_cross_section_per_fOhm_m2": 0.775, "the_bulk's_per_fOhm_m2": 1.04, "over_the_bulk's": 0.744, "quanta_with_the_chemical_potential_shifted_by_eV": {"-0.2": 9.88, "-0.1": 10.9, "+0.1": 11.8, "+0.2": 12.0}, "percent_in_the_up_spin": 50, "conductivity_over_the_bulk's_if_all_states_had_one_lifetime": 0.54}}, "density_of_states_at_the_chemical_potential_per_eV_and_atom_of_the_conductor": 0.357, "the_bulk's_density_of_states": 0.315, "work_function_eV": 3.68, "excess_energy_eV_per_atom": 0.309, "excess_energy_per_nominal_surface_J_m2": 2.36, "moments_in_the_atoms'_spheres_muB": {"least": -0.01, "most": 0.31, "sum": 0.63}}, "PBEsol+SOC": {"no_result": "It's magnetic in PBEsol, and we added spin–orbit coupling only where there are no moments."}}, "agreement_on_the_conductance_per_area": {"[1-10]": {"range_across_methods_as_percent_of_their_mean": 10, "it_is": "below the bulk's in every method"}, "[001]": {"range_across_methods_as_percent_of_their_mean": 6, "it_is": "below the bulk's in every method"}}, "inside_the_film": {"about": "In r²SCAN. The shares of the conductance along [1-10] weigh each state by its projections on the atoms' spheres, which favour d orbitals.", "layers": 7, "spacings_of_the_top_layers_in_the_bulk_and_here_A": [[1.593, 1.452], [1.593, 1.656], [1.593, 1.603]], "percent_of_the_conductance_by_layer_from_the_top": [["HfN", 17.7], ["HfN", 10.0], ["HfN", 14.2], ["HfN", 16.2], ["HfN", 14.2], ["HfN", 10.0], ["HfN", 17.7]]}, "structure_in_r²SCAN": {"repeat_A": [[3.1866, 0.0, 0.0], [0.0, 4.5065, 0.0]], "currents'_directions": {"[1-10]": [1.0, 0.0, 0.0], "[001]": [0.0, 1.0, 0.0]}, "atoms_A": [["N", 0.0, 2.253, 7.635], ["Hf", 0.0, 0.0, 7.544], ["N", 1.593, 0.0, 9.059], ["Hf", 1.593, 2.253, 9.024], ["N", 0.0, 2.253, 10.72], ["Hf", 0.0, 0.0, 10.675], ["N", 1.593, 0.0, 12.3], ["Hf", 1.593, 2.253, 12.3], ["N", 0.0, 2.253, 13.88], ["Hf", 0.0, 0.0, 13.925], ["N", 1.593, 0.0, 15.541], ["Hf", 1.593, 2.253, 15.576], ["N", 0.0, 2.253, 16.965], ["Hf", 0.0, 0.0, 17.056]], "their_moments_muB": [0.0, 0.35, 0.01, 0.0, 0.0, -0.03, -0.01, 0.0, 0.0, -0.03, 0.01, 0.0, 0.0, 0.35]}, "notes_on_the_results": {"doubts": ["It has moments in r²SCAN, unlike the bulk in these runs. r²SCAN tends to overestimate a metal's moments, so they may be too large or spurious."]}, "run_times": ["r²SCAN relaxation of a bulk crystal, in VASP, 2 runs (2 atoms): 39 to 47 s each on 16 vCPUs (AMD EPYC, Intel Xeon).", "r²SCAN bands of a bulk crystal, in VASP (2 atoms): 215 s on 16 vCPUs (AMD EPYC).", "PBEsol relaxation of a bulk crystal, in VASP, 2 runs (2 atoms): 14 to 15 s each on 16 vCPUs (AMD EPYC, Intel Xeon).", "PBEsol bands of a bulk crystal, in VASP (2 atoms): 119 s on 16 vCPUs (AMD EPYC).", "RPBE relaxation of a bulk crystal, in VASP, 2 runs (2 atoms): 7 to 13 s each on 16 vCPUs (AMD EPYC).", "RPBE bands of a bulk crystal, in VASP (2 atoms): 96 s on 16 vCPUs (Intel Xeon).", "PBEsol bands with spin–orbit coupling of a bulk crystal, in VASP (2 atoms): 427 s on 16 vCPUs (Intel Xeon).", "PBEsol relaxation of a film, in VASP, 2 runs (14 atoms): 351 to 696 s each on 16 vCPUs (AMD EPYC, Intel Xeon).", "r²SCAN relaxation of a film, in VASP, 2 runs (14 atoms): 1,143 to 2,352 s each on 16 vCPUs (AMD EPYC, Intel Xeon).", "r²SCAN single point of a film, in VASP, 3 runs (14 atoms): 781 to 2,014 s each on 16 vCPUs (AMD EPYC).", "r²SCAN bands of a film, in VASP (14 atoms): 5,570 s on 16 vCPUs (Intel Xeon).", "r²SCAN single point of a bulk crystal, in VASP (2 atoms): 165 s on 16 vCPUs (AMD EPYC).", "PBEsol bands of a film, in VASP (14 atoms): 2,247 s on 16 vCPUs (AMD EPYC).", "PBEsol single point of a film, in VASP (14 atoms): 588 s on 16 vCPUs (AMD EPYC).", "PBEsol single point of a bulk crystal, in VASP (2 atoms): 73 s on 16 vCPUs (AMD EPYC).", "RPBE bands of a film, in VASP (14 atoms): 1,578 s on 16 vCPUs (AMD EPYC).", "RPBE single point of a film, in VASP (14 atoms): 602 s on 16 vCPUs (Intel Xeon).", "RPBE single point of a bulk crystal, in VASP (2 atoms): 45 s on 16 vCPUs (AMD EPYC)."]}